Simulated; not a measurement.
{"material": "amorphous Ho₀.₉Ta₀.₁O₁.₆ on 4H-SiC", "family": "amorphous insulators on GaN and silicon carbide", "design": {"channel": "4H-SiC", "host": "Ho", "guest": "Ta", "share": 0.1, "nitrogen": 0}, "what": "one periodic stack of partly crystallised Ho₀.₉Ta₀.₁O₁.₆ and 4H-SiC(0001), with two interfaces", "formula": "Ho31Ta3C120H24O66Si120", "method": "Quenched from the melt with the learned potential PET-MAD, and partly relaxed in r²SCAN (our DFT code) with the channel's inner planes held. The barriers use this stack's line-up, HSE06 edges for the channel, and dielectric-dependent PBE0 edges for the vibrating glass. The channel is two mirrored halves, whose backs are capped with hydrogen and face each other across a gap.", "check_against_measurements": {"summary": "Barriers for holes were compared with 18 photoemission values from three groups, mostly of simple oxides on GaN. A change of insulator within one group's values was 0.63 eV off, against 1.03 eV for predicting no change, but among the metal oxides alone it was hardly better than predicting no change. Barriers for electrons failed the same check (1.6 eV off, no better than no change), and oxynitrides, the interface's own dipole and the other properties are unchecked.", "properties": {"barrier for holes": {"bar": "missed, with an error in a change of 0.63 eV, where 0.5 was allowed and predicting no change gives 1.03", "least_change_taken_as_resolved": "0.65 eV"}}, "failed": {"barrier for electrons": "an error in a change of 1.63 eV, against a bar of 0.50 and 1.60 for predicting no change"}}, "known_limit": "Against 12 measured cases on GaN and SiC, ten of this method's conduction edges were within about 0.8 eV, as often high as low. MgO's was about 3 eV too low, and that of an oxide of Al and Ti 1.5 eV too high. So a change in the barrier for electrons between insulators was no better than predicting none. Where our DFT code holds a lanthanide's 4f shell in the core, it uses pslibrary's PAW files with an added f projector. That projector was set by agreement with VASP, so a repeat in VASP isn't wholly independent.", "caveats": ["The learned potential treated Ho as Y. DFT has Ho with its 4f shell in the core, so the edges leave out any 4f levels.", "By our own rule, a cell is partly crystallised if its cations' strongest Bragg peak is over half a perfect crystal's. Glassy ones have 0.15 to 0.4 of it, and some lie between.", "The hybrid's gaps of these glasses can miss those of real films by about 2 eV either way. Silica's is 9.9 eV against a measured 8.9 (Afanas'ev and Stesmans, 2000), and MgO's barriers on GaN are 2.3 eV for holes and 0.1 for electrons, against a measured 1.2 and 2.8 (Supardan and colleagues, 2019)."], "caution": "Some of these results are doubtful; see the notes after them.", "quench_ps": 13.8, "partly_crystallised": true, "strongest_bragg_peak_of_the_cations": 0.647, "barriers_ev": {"electrons": -0.477, "holes": 3.118}, "r2scan_gap_at_one_k_point_ev": 1.858, "largest_force_left_ev_angstrom": 0.203, "structure_from_learned_potential": {"lattice_angstrom": [[9.228, 5.328, 0.0], [-9.228, 5.328, 0.0], [0.0, 0.0, 44.94]], "sites_fractional": [["Si", 0.0041, 0.5073, 0.6109], ["Si", 0.1697, 0.8396, 0.6091], ["Si", 0.0024, 0.0052, 0.6098], ["Si", 0.1721, 0.3381, 0.6085], ["Si", 0.3357, 0.671, 0.6113], ["Si", 0.3331, 0.1648, 0.6091], ["Si", 0.5028, 0.5006, 0.6111], ["Si", 0.6701, 0.8382, 0.6126], ["Si", 0.5012, 0.0048, 0.6107], ["Si", 0.6707, 0.3375, 0.6093], ["Si", 0.8362, 0.6684, 0.6107], ["Si", 0.8358, 0.1725, 0.6107], ["C", 0.1701, 0.6705, 0.5962], ["C", 0.3363, 0.0018, 0.5948], ["C", 0.1681, 0.1692, 0.5953], ["C", 0.3388, 0.5059, 0.5963], ["C", 0.5031, 0.8365, 0.5976], ["C", 0.5019, 0.3354, 0.596], ["C", 0.6683, 0.6701, 0.5976], ["C", 0.8339, 0.0038, 0.5969], ["C", 0.6692, 0.1698, 0.5961], ["C", 0.8371, 0.5036, 0.5958], ["C", 0.0007, 0.837, 0.596], ["C", 0.0028, 0.3384, 0.5966], ["Si", 0.1673, 0.667, 0.5541], ["Si", 0.334, 0.0002, 0.5535], ["Si", 0.1666, 0.1667, 0.5536], ["Si", 0.3347, 0.5015, 0.5541], ["Si", 0.5005, 0.8336, 0.5547], ["Si", 0.5003, 0.3339, 0.554], ["Si", 0.6667, 0.6674, 0.5547], ["Si", 0.8329, 0.0003, 0.5544], ["Si", 0.667, 0.167, 0.554], ["Si", 0.8342, 0.5008, 0.5539], ["Si", 0.9999, 0.8339, 0.554], ["Si", 1.0, 0.3342, 0.5542], ["C", 0.1667, 0.5, 0.5399], ["C", 0.3333, 0.8333, 0.5399], ["C", 0.1667, 1.0, 0.5399], ["C", 0.3333, 0.3333, 0.5399], ["C", 0.5, 0.6667, 0.5399], ["C", 0.5, 0.1667, 0.5399], ["C", 0.6667, 0.5, 0.5399], ["C", 0.8333, 0.8333, 0.5399], ["C", 0.6667, 1.0, 0.5399], ["C", 0.8333, 0.3333, 0.5399], ["C", 0.0, 0.6667, 0.5399], ["C", 0.0, 0.1667, 0.5399], ["Si", 0.1667, 0.5, 0.4977], ["Si", 0.3333, 0.8333, 0.4977], ["Si", 0.1667, 1.0, 0.4977], ["Si", 0.3333, 0.3333, 0.4977], ["Si", 0.5, 0.6667, 0.4977], ["Si", 0.5, 0.1667, 0.4977], ["Si", 0.6667, 0.5, 0.4977], ["Si", 0.8333, 0.8333, 0.4977], ["Si", 0.6667, 1.0, 0.4977], ["Si", 0.8333, 0.3333, 0.4977], ["Si", 0.0, 0.6667, 0.4977], ["Si", 0.0, 0.1667, 0.4977], ["C", 0.1667, 0.6667, 0.4837], ["C", 0.3333, 0.0, 0.4837], ["C", 0.1667, 0.1667, 0.4837], ["C", 0.3333, 0.5, 0.4837], ["C", 0.5, 0.8333, 0.4837], ["C", 0.5, 0.3333, 0.4837], ["C", 0.6667, 0.6667, 0.4837], ["C", 0.8333, 0.0, 0.4837], ["C", 0.6667, 0.1667, 0.4837], ["C", 0.8333, 0.5, 0.4837], ["C", 0.0, 0.8333, 0.4837], ["C", 0.0, 0.3333, 0.4837], ["Si", 0.1667, 0.6667, 0.4417], ["Si", 0.3333, 0.0, 0.4417], ["Si", 0.1667, 0.1667, 0.4417], ["Si", 0.3333, 0.5, 0.4417], ["Si", 0.5, 0.8333, 0.4417], ["Si", 0.5, 0.3333, 0.4417], ["Si", 0.6667, 0.6667, 0.4417], ["Si", 0.8333, 0.0, 0.4417], ["Si", 0.6667, 0.1667, 0.4417], ["Si", 0.8333, 0.5, 0.4417], ["Si", 0.0, 0.8333, 0.4417], ["Si", 0.0, 0.3333, 0.4417], ["C", 1.0, 0.5, 0.4278], ["C", 0.1667, 0.8333, 0.4278], ["C", 0.0, 0.0, 0.4278], ["C", 0.1667, 0.3333, 0.4278], ["C", 0.3333, 0.6667, 0.4278], ["C", 0.3333, 0.1667, 0.4278], ["C", 0.5, 0.5, 0.4278], ["C", 0.6667, 0.8333, 0.4278], ["C", 0.5, 1.0, 0.4278], ["C", 0.6667, 0.3333, 0.4278], ["C", 0.8333, 0.6667, 0.4278], ["C", 0.8333, 0.1667, 0.4278], ["Si", 1.0, 0.5, 0.3857], ["Si", 0.1667, 0.8333, 0.3857], ["Si", 0.0, 0.0, 0.3857], ["Si", 0.1667, 0.3333, 0.3857], ["Si", 0.3333, 0.6667, 0.3857], ["Si", 0.3333, 0.1667, 0.3857], ["Si", 0.5, 0.5, 0.3857], ["Si", 0.6667, 0.8333, 0.3857], ["Si", 0.5, 1.0, 0.3857], ["Si", 0.6667, 0.3333, 0.3857], ["Si", 0.8333, 0.6667, 0.3857], ["Si", 0.8333, 0.1667, 0.3857], ["C", 0.1667, 0.6667, 0.3717], ["C", 0.3333, 0.0, 0.3717], ["C", 0.1667, 0.1667, 0.3717], ["C", 0.3333, 0.5, 0.3717], ["C", 0.5, 0.8333, 0.3717], ["C", 0.5, 0.3333, 0.3717], ["C", 0.6667, 0.6667, 0.3717], ["C", 0.8333, 0.0, 0.3717], ["C", 0.6667, 0.1667, 0.3717], ["C", 0.8333, 0.5, 0.3717], ["C", 0.0, 0.8333, 0.3717], ["C", 0.0, 0.3333, 0.3717], ["H", 0.1667, 0.6667, 0.3478], ["H", 0.3333, 0.0, 0.3478], ["H", 0.1667, 0.1667, 0.3478], ["H", 0.3333, 0.5, 0.3478], ["H", 0.5, 0.8333, 0.3478], ["H", 0.5, 0.3333, 0.3478], ["H", 0.6667, 0.6667, 0.3478], ["H", 0.8333, 0.0, 0.3478], ["H", 0.6667, 0.1667, 0.3478], ["H", 0.8333, 0.5, 0.3478], ["H", 0.0, 0.8333, 0.3478], ["H", 0.0, 0.3333, 0.3478], ["Si", 0.0024, 0.5081, 0.9996], ["Si", 0.1607, 0.8365, 0.0013], ["Si", 0.9999, 0.0046, 0.9997], ["Si", 0.1623, 0.3382, 0.9988], ["Si", 0.3329, 0.6687, 0.0012], ["Si", 0.3357, 0.168, 0.9991], ["Si", 0.4996, 0.497, 0.9996], ["Si", 0.6623, 0.8307, 0.9984], ["Si", 0.4959, 0.9964, 0.9987], ["Si", 0.6716, 0.3324, 0.9984], ["Si", 0.8288, 0.6645, 1.0], ["Si", 0.8285, 0.1644, 0.0004], ["C", 0.167, 0.6713, 0.0146], ["C", 0.3319, 0.0005, 0.0136], ["C", 0.1676, 0.1712, 0.0129], ["C", 0.3321, 0.4994, 0.0134], ["C", 0.5002, 0.8341, 0.0142], ["C", 0.5032, 0.3327, 0.0131], ["C", 0.6636, 0.666, 0.0135], ["C", 0.8306, 0.9983, 0.0132], ["C", 0.6625, 0.1638, 0.0136], ["C", 0.8332, 0.501, 0.0139], ["C", 0.994, 0.8347, 0.0142], ["C", 0.9964, 0.3353, 0.0134], ["Si", 0.1666, 0.6674, 0.0562], ["Si", 0.3336, 0.0003, 0.0558], ["Si", 0.167, 0.1677, 0.0555], ["Si", 0.3331, 0.4995, 0.0557], ["Si", 0.5005, 0.8338, 0.0559], ["Si", 0.5009, 0.3331, 0.0555], ["Si", 0.666, 0.6667, 0.0557], ["Si", 0.8326, 0.9993, 0.0556], ["Si", 0.6656, 0.1662, 0.0557], ["Si", 0.8331, 0.4999, 0.0558], ["Si", 0.9986, 0.8335, 0.0561], ["Si", 0.9994, 0.3337, 0.0557], ["C", 0.1667, 0.5, 0.0699], ["C", 0.3333, 0.8333, 0.0699], ["C", 0.1667, 1.0, 0.0699], ["C", 0.3333, 0.3333, 0.0699], ["C", 0.5, 0.6667, 0.0699], ["C", 0.5, 0.1667, 0.0699], ["C", 0.6667, 0.5, 0.0699], ["C", 0.8333, 0.8333, 0.0699], ["C", 0.6667, 1.0, 0.0699], ["C", 0.8333, 0.3333, 0.0699], ["C", 0.0, 0.6667, 0.0699], ["C", 0.0, 0.1667, 0.0699], ["Si", 0.1667, 0.5, 0.1121], ["Si", 0.3333, 0.8333, 0.1121], ["Si", 0.1667, 1.0, 0.1121], ["Si", 0.3333, 0.3333, 0.1121], ["Si", 0.5, 0.6667, 0.1121], ["Si", 0.5, 0.1667, 0.1121], ["Si", 0.6667, 0.5, 0.1121], ["Si", 0.8333, 0.8333, 0.1121], ["Si", 0.6667, 1.0, 0.1121], ["Si", 0.8333, 0.3333, 0.1121], ["Si", 0.0, 0.6667, 0.1121], ["Si", 0.0, 0.1667, 0.1121], ["C", 0.1667, 0.6667, 0.1261], ["C", 0.3333, 0.0, 0.1261], ["C", 0.1667, 0.1667, 0.1261], ["C", 0.3333, 0.5, 0.1261], ["C", 0.5, 0.8333, 0.1261], ["C", 0.5, 0.3333, 0.1261], ["C", 0.6667, 0.6667, 0.1261], ["C", 0.8333, 0.0, 0.1261], ["C", 0.6667, 0.1667, 0.1261], ["C", 0.8333, 0.5, 0.1261], ["C", 0.0, 0.8333, 0.1261], ["C", 0.0, 0.3333, 0.1261], ["Si", 0.1667, 0.6667, 0.1681], ["Si", 0.3333, 0.0, 0.1681], ["Si", 0.1667, 0.1667, 0.1681], ["Si", 0.3333, 0.5, 0.1681], ["Si", 0.5, 0.8333, 0.1681], ["Si", 0.5, 0.3333, 0.1681], ["Si", 0.6667, 0.6667, 0.1681], ["Si", 0.8333, 0.0, 0.1681], ["Si", 0.6667, 0.1667, 0.1681], ["Si", 0.8333, 0.5, 0.1681], ["Si", 0.0, 0.8333, 0.1681], ["Si", 0.0, 0.3333, 0.1681], ["C", 1.0, 0.5, 0.182], ["C", 0.1667, 0.8333, 0.182], ["C", 0.0, 0.0, 0.182], ["C", 0.1667, 0.3333, 0.182], ["C", 0.3333, 0.6667, 0.182], ["C", 0.3333, 0.1667, 0.182], ["C", 0.5, 0.5, 0.182], ["C", 0.6667, 0.8333, 0.182], ["C", 0.5, 1.0, 0.182], ["C", 0.6667, 0.3333, 0.182], ["C", 0.8333, 0.6667, 0.182], ["C", 0.8333, 0.1667, 0.182], ["Si", 1.0, 0.5, 0.2241], ["Si", 0.1667, 0.8333, 0.2241], ["Si", 0.0, 0.0, 0.2241], ["Si", 0.1667, 0.3333, 0.2241], ["Si", 0.3333, 0.6667, 0.2241], ["Si", 0.3333, 0.1667, 0.2241], ["Si", 0.5, 0.5, 0.2241], ["Si", 0.6667, 0.8333, 0.2241], ["Si", 0.5, 1.0, 0.2241], ["Si", 0.6667, 0.3333, 0.2241], ["Si", 0.8333, 0.6667, 0.2241], ["Si", 0.8333, 0.1667, 0.2241], ["C", 0.1667, 0.6667, 0.2381], ["C", 0.3333, 0.0, 0.2381], ["C", 0.1667, 0.1667, 0.2381], ["C", 0.3333, 0.5, 0.2381], ["C", 0.5, 0.8333, 0.2381], ["C", 0.5, 0.3333, 0.2381], ["C", 0.6667, 0.6667, 0.2381], ["C", 0.8333, 0.0, 0.2381], ["C", 0.6667, 0.1667, 0.2381], ["C", 0.8333, 0.5, 0.2381], ["C", 0.0, 0.8333, 0.2381], ["C", 0.0, 0.3333, 0.2381], ["H", 0.1667, 0.6667, 0.262], ["H", 0.3333, 0.0, 0.262], ["H", 0.1667, 0.1667, 0.262], ["H", 0.3333, 0.5, 0.262], ["H", 0.5, 0.8333, 0.262], ["H", 0.5, 0.3333, 0.262], ["H", 0.6667, 0.6667, 0.262], ["H", 0.8333, 0.0, 0.262], ["H", 0.6667, 0.1667, 0.262], ["H", 0.8333, 0.5, 0.262], ["H", 0.0, 0.8333, 0.262], ["H", 0.0, 0.3333, 0.262], ["O", 0.807, 0.4059, 0.8984], ["O", 0.5056, 0.4929, 0.9631], ["Ho", 0.3967, 0.7772, 0.8711], ["O", 0.9978, 0.013, 0.6466], ["O", 0.701, 0.828, 0.717], ["O", 0.5927, 0.8077, 0.8986], ["O", 0.0093, 0.0166, 0.9626], ["O", 0.4864, 0.6857, 0.8367], ["O", 0.6503, 0.2969, 0.7921], ["Ho", 0.3375, 0.4997, 0.6775], ["O", 0.0067, 0.5189, 0.6479], ["O", 0.5076, 0.0104, 0.6469], ["O", 0.8122, 0.1555, 0.7061], ["O", 0.183, 0.3441, 0.6446], ["Ho", 0.6726, 0.4819, 0.9307], ["Ho", 0.2521, 0.985, 0.8724], ["Ho", 0.6805, 0.5166, 0.799], ["O", 0.0138, 0.524, 0.9635], ["O", 0.4547, 0.1503, 0.8476], ["O", 0.4169, 0.9544, 0.8987], ["O", 0.3593, 0.0426, 0.7528], ["O", 0.4676, 0.7384, 0.765], ["O", 0.0134, 0.9357, 0.7602], ["O", 0.6224, 0.2596, 0.7046], ["O", 0.8174, 0.156, 0.964], ["Ho", 0.95, 0.6938, 0.7443], ["O", 0.6774, 0.3423, 0.6458], ["O", 0.1094, 0.0602, 0.8963], ["Ho", 0.6206, 0.8944, 0.8048], ["O", 0.694, 0.3357, 0.962], ["O", 0.1242, 0.4436, 0.6974], ["O", 0.4352, 0.3755, 0.8015], ["O", 0.7025, 0.5781, 0.7474], ["O", 0.1827, 0.7182, 0.7558], ["Ho", 0.173, 0.7101, 0.6762], ["O", 0.5118, 0.4972, 0.9008], ["O", 0.9399, 0.4657, 0.8345], ["O", 0.942, 0.7083, 0.7964], ["Ho", 0.8596, 0.0427, 0.7446], ["Ho", 0.6945, 0.2871, 0.8535], ["Ta", 0.4005, 0.8837, 0.7533], ["Ho", 0.1851, 0.0422, 0.7205], ["O", 0.1923, 0.769, 0.8508], ["Ta", 0.9598, 0.9044, 0.8035], ["O", 0.8585, 0.868, 0.8425], ["O", 0.9325, 0.2717, 0.7615], ["Ho", 0.7189, 0.2609, 0.7463], ["O", 0.8839, 0.0356, 0.7957], ["O", 0.6518, 0.825, 0.9614], ["O", 0.4003, 0.8531, 0.7107], ["Ho", 0.9447, 0.0898, 0.8677], ["O", 0.3295, 0.1524, 0.6446], ["O", 0.1491, 0.0018, 0.8185], ["O", 0.1716, 0.8441, 0.645], ["O", 0.8375, 0.6679, 0.6469], ["Ho", 0.6144, 0.9741, 0.6812], ["O", 0.6203, 0.0161, 0.7586], ["Ho", 0.4036, 0.1463, 0.8013], ["O", 0.391, 0.8932, 0.7988], ["Ta", 0.5928, 0.6792, 0.7443], ["Ho", 0.2762, 0.8018, 0.9356], ["O", 0.4343, 0.5449, 0.7231], ["O", 0.3369, 0.1691, 0.9627], ["O", 0.1507, 0.3432, 0.9618], ["O", 0.4878, 0.9803, 0.9622], ["Ho", 0.1449, 0.6851, 0.807], ["Ho", 0.4554, 0.6222, 0.932], ["O", 0.9139, 0.4823, 0.7286], ["Ho", 0.4842, 0.2941, 0.6735], ["O", 0.9849, 0.0301, 0.7078], ["Ho", 0.915, 0.343, 0.935], ["Ho", 0.8677, 0.8324, 0.6759], ["Ho", 0.8356, 0.3565, 0.6788], ["Ho", 0.6585, 0.9933, 0.9308], ["O", 0.8212, 0.6586, 0.9633], ["O", 0.1079, 0.7915, 0.9041], ["O", 0.8407, 0.1829, 0.648], ["Ho", 0.1886, 0.1939, 0.9377], ["O", 0.2763, 0.2515, 0.6986], ["O", 0.7597, 0.1259, 0.8387], ["O", 0.8634, 0.1475, 0.9054], ["O", 0.3311, 0.6687, 0.6487], ["O", 0.4972, 0.4877, 0.6482], ["Ho", 0.3127, 0.4527, 0.8237], ["Ho", 0.0314, 0.2006, 0.6769], ["O", 0.6805, 0.849, 0.6502], ["O", 0.1727, 0.4948, 0.7952], ["Ho", 0.9519, 0.2874, 0.811], ["O", 0.7016, 0.755, 0.7854], ["O", 0.3342, 0.6716, 0.9651], ["Ho", 0.972, 0.8316, 0.9335], ["O", 0.1429, 0.8414, 0.9652], ["O", 0.2837, 0.6308, 0.9049], ["Ho", 0.1109, 0.4758, 0.7441], ["O", 0.1071, 0.2746, 0.8414], ["Ho", 0.6574, 0.6708, 0.8696], ["O", 0.8163, 0.6802, 0.9012], ["O", 0.7167, 0.5204, 0.8463], ["O", 0.0517, 0.8086, 0.7037], ["Ho", 0.95, 0.6135, 0.8726]]}, "structure_after_r2scan": {"lattice_angstrom": [[9.228, 5.328, 0.0], [-9.228, 5.328, 0.0], [0.0, 0.0, 44.94]], "sites_fractional": [["Si", 0.0015, 0.5029, 0.6108], ["Si", 0.169, 0.8393, 0.609], ["Si", 0.0013, 0.0022, 0.61], ["Si", 0.1703, 0.3349, 0.6085], ["Si", 0.3341, 0.6703, 0.6102], ["Si", 0.3353, 0.1659, 0.6096], ["Si", 0.5018, 0.4981, 0.6104], ["Si", 0.6685, 0.8353, 0.6121], ["Si", 0.5011, 0.0036, 0.6102], ["Si", 0.668, 0.3356, 0.6099], ["Si", 0.8356, 0.6659, 0.6104], ["Si", 0.8352, 0.1695, 0.6108], ["C", 0.1675, 0.6687, 0.5964], ["C", 0.3359, 0.0014, 0.5951], ["C", 0.1678, 0.167, 0.5957], ["C", 0.3367, 0.5038, 0.5963], ["C", 0.5024, 0.8352, 0.5972], ["C", 0.5018, 0.3343, 0.5956], ["C", 0.6678, 0.6682, 0.5975], ["C", 0.8332, 0.0015, 0.597], ["C", 0.6691, 0.1691, 0.5963], ["C", 0.8354, 0.5007, 0.596], ["C", 0.0, 0.8353, 0.596], ["C", 0.0019, 0.3357, 0.5966], ["Si", 0.1666, 0.6667, 0.554], ["Si", 0.334, 0.0003, 0.5536], ["Si", 0.1666, 0.1662, 0.5538], ["Si", 0.3343, 0.501, 0.554], ["Si", 0.5006, 0.8335, 0.5544], ["Si", 0.5004, 0.3335, 0.5539], ["Si", 0.6667, 0.6671, 0.5545], ["Si", 0.8328, 1.0, 0.5543], ["Si", 0.6671, 0.1671, 0.5541], ["Si", 0.8338, 0.5001, 0.554], ["Si", 0.9998, 0.8337, 0.554], ["Si", 0.9998, 0.3337, 0.5541], ["C", 0.1667, 0.5, 0.5399], ["C", 0.3333, 0.8333, 0.5399], ["C", 0.1667, 1.0, 0.5399], ["C", 0.3333, 0.3333, 0.5399], ["C", 0.5, 0.6667, 0.5399], ["C", 0.5, 0.1667, 0.5399], ["C", 0.6667, 0.5, 0.5399], ["C", 0.8333, 0.8333, 0.5399], ["C", 0.6667, 1.0, 0.5399], ["C", 0.8333, 0.3333, 0.5399], ["C", 0.0, 0.6667, 0.5399], ["C", 0.0, 0.1667, 0.5399], ["Si", 0.1667, 0.5, 0.4977], ["Si", 0.3333, 0.8333, 0.4977], ["Si", 0.1667, 1.0, 0.4977], ["Si", 0.3333, 0.3333, 0.4977], ["Si", 0.5, 0.6667, 0.4977], ["Si", 0.5, 0.1667, 0.4977], ["Si", 0.6667, 0.5, 0.4977], ["Si", 0.8333, 0.8333, 0.4977], ["Si", 0.6667, 1.0, 0.4977], ["Si", 0.8333, 0.3333, 0.4977], ["Si", 0.0, 0.6667, 0.4977], ["Si", 0.0, 0.1667, 0.4977], ["C", 0.1667, 0.6667, 0.4837], ["C", 0.3333, 0.0, 0.4837], ["C", 0.1667, 0.1667, 0.4837], ["C", 0.3333, 0.5, 0.4837], ["C", 0.5, 0.8333, 0.4837], ["C", 0.5, 0.3333, 0.4837], ["C", 0.6667, 0.6667, 0.4837], ["C", 0.8333, 0.0, 0.4837], ["C", 0.6667, 0.1667, 0.4837], ["C", 0.8333, 0.5, 0.4837], ["C", 0.0, 0.8333, 0.4837], ["C", 0.0, 0.3333, 0.4837], ["Si", 0.1667, 0.6667, 0.4417], ["Si", 0.3333, 0.0, 0.4417], ["Si", 0.1667, 0.1667, 0.4417], ["Si", 0.3333, 0.5, 0.4417], ["Si", 0.5, 0.8333, 0.4417], ["Si", 0.5, 0.3333, 0.4417], ["Si", 0.6667, 0.6667, 0.4417], ["Si", 0.8333, 0.0, 0.4417], ["Si", 0.6667, 0.1667, 0.4417], ["Si", 0.8333, 0.5, 0.4417], ["Si", 0.0, 0.8333, 0.4417], ["Si", 0.0, 0.3333, 0.4417], ["C", 1.0, 0.5, 0.4278], ["C", 0.1667, 0.8333, 0.4278], ["C", 0.0, 0.0, 0.4278], ["C", 0.1667, 0.3333, 0.4278], ["C", 0.3333, 0.6667, 0.4278], ["C", 0.3333, 0.1667, 0.4278], ["C", 0.5, 0.5, 0.4278], ["C", 0.6667, 0.8333, 0.4278], ["C", 0.5, 1.0, 0.4278], ["C", 0.6667, 0.3333, 0.4278], ["C", 0.8333, 0.6667, 0.4278], ["C", 0.8333, 0.1667, 0.4278], ["Si", 1.0, 0.5, 0.3857], ["Si", 0.1667, 0.8333, 0.3857], ["Si", 0.0, 0.0, 0.3857], ["Si", 0.1667, 0.3333, 0.3857], ["Si", 0.3333, 0.6667, 0.3857], ["Si", 0.3333, 0.1667, 0.3857], ["Si", 0.5, 0.5, 0.3857], ["Si", 0.6667, 0.8333, 0.3857], ["Si", 0.5, 1.0, 0.3857], ["Si", 0.6667, 0.3333, 0.3857], ["Si", 0.8333, 0.6667, 0.3857], ["Si", 0.8333, 0.1667, 0.3857], ["C", 0.1667, 0.6667, 0.3717], ["C", 0.3333, 0.0, 0.3717], ["C", 0.1667, 0.1667, 0.3717], ["C", 0.3333, 0.5, 0.3717], ["C", 0.5, 0.8333, 0.3717], ["C", 0.5, 0.3333, 0.3717], ["C", 0.6667, 0.6667, 0.3717], ["C", 0.8333, 0.0, 0.3717], ["C", 0.6667, 0.1667, 0.3717], ["C", 0.8333, 0.5, 0.3717], ["C", 0.0, 0.8333, 0.3717], ["C", 0.0, 0.3333, 0.3717], ["H", 0.1667, 0.6667, 0.3478], ["H", 0.3333, 0.0, 0.3478], ["H", 0.1667, 0.1667, 0.3478], ["H", 0.3333, 0.5, 0.3478], ["H", 0.5, 0.8333, 0.3478], ["H", 0.5, 0.3333, 0.3478], ["H", 0.6667, 0.6667, 0.3478], ["H", 0.8333, 0.0, 0.3478], ["H", 0.6667, 0.1667, 0.3478], ["H", 0.8333, 0.5, 0.3478], ["H", 0.0, 0.8333, 0.3478], ["H", 0.0, 0.3333, 0.3478], ["Si", 0.0018, 0.5059, 0.9995], ["Si", 0.1619, 0.834, 0.0008], ["Si", 0.9983, 0.9993, 0.9997], ["Si", 0.1604, 0.3341, 0.9986], ["Si", 0.3335, 0.6649, 0.001], ["Si", 0.334, 0.1661, 0.9985], ["Si", 0.5003, 0.4947, 0.9998], ["Si", 0.6623, 0.8281, 0.9989], ["Si", 0.4963, 0.994, 0.9985], ["Si", 0.6707, 0.3292, 0.9989], ["Si", 0.8291, 0.6625, 0.0], ["Si", 0.8273, 0.1613, 0.001], ["C", 0.1678, 0.669, 0.0142], ["C", 0.3321, 0.9992, 0.013], ["C", 0.1656, 0.1676, 0.0126], ["C", 0.3315, 0.4958, 0.0131], ["C", 0.4997, 0.8315, 0.0141], ["C", 0.5019, 0.3299, 0.0131], ["C", 0.664, 0.6641, 0.0136], ["C", 0.8306, 0.9957, 0.0133], ["C", 0.6618, 0.1611, 0.0138], ["C", 0.8329, 0.4991, 0.0139], ["C", 0.9951, 0.8317, 0.014], ["C", 0.9956, 0.3331, 0.0133], ["Si", 0.1668, 0.6672, 0.0561], ["Si", 0.3336, 0.0001, 0.0555], ["Si", 0.1666, 0.1671, 0.0554], ["Si", 0.3329, 0.4987, 0.0556], ["Si", 0.5003, 0.8334, 0.0559], ["Si", 0.5006, 0.3325, 0.0555], ["Si", 0.6661, 0.6664, 0.0558], ["Si", 0.8326, 0.9987, 0.0558], ["Si", 0.6651, 0.1655, 0.0558], ["Si", 0.8331, 0.4997, 0.0558], ["Si", 0.9988, 0.8329, 0.056], ["Si", 0.9992, 0.3334, 0.0557], ["C", 0.1667, 0.5, 0.0699], ["C", 0.3333, 0.8333, 0.0699], ["C", 0.1667, 1.0, 0.0699], ["C", 0.3333, 0.3333, 0.0699], ["C", 0.5, 0.6667, 0.0699], ["C", 0.5, 0.1667, 0.0699], ["C", 0.6667, 0.5, 0.0699], ["C", 0.8333, 0.8333, 0.0699], ["C", 0.6667, 1.0, 0.0699], ["C", 0.8333, 0.3333, 0.0699], ["C", 0.0, 0.6667, 0.0699], ["C", 0.0, 0.1667, 0.0699], ["Si", 0.1667, 0.5, 0.1121], ["Si", 0.3333, 0.8333, 0.1121], ["Si", 0.1667, 1.0, 0.1121], ["Si", 0.3333, 0.3333, 0.1121], ["Si", 0.5, 0.6667, 0.1121], ["Si", 0.5, 0.1667, 0.1121], ["Si", 0.6667, 0.5, 0.1121], ["Si", 0.8333, 0.8333, 0.1121], ["Si", 0.6667, 1.0, 0.1121], ["Si", 0.8333, 0.3333, 0.1121], ["Si", 0.0, 0.6667, 0.1121], ["Si", 0.0, 0.1667, 0.1121], ["C", 0.1667, 0.6667, 0.1261], ["C", 0.3333, 0.0, 0.1261], ["C", 0.1667, 0.1667, 0.1261], ["C", 0.3333, 0.5, 0.1261], ["C", 0.5, 0.8333, 0.1261], ["C", 0.5, 0.3333, 0.1261], ["C", 0.6667, 0.6667, 0.1261], ["C", 0.8333, 0.0, 0.1261], ["C", 0.6667, 0.1667, 0.1261], ["C", 0.8333, 0.5, 0.1261], ["C", 0.0, 0.8333, 0.1261], ["C", 0.0, 0.3333, 0.1261], ["Si", 0.1667, 0.6667, 0.1681], ["Si", 0.3333, 0.0, 0.1681], ["Si", 0.1667, 0.1667, 0.1681], ["Si", 0.3333, 0.5, 0.1681], ["Si", 0.5, 0.8333, 0.1681], ["Si", 0.5, 0.3333, 0.1681], ["Si", 0.6667, 0.6667, 0.1681], ["Si", 0.8333, 0.0, 0.1681], ["Si", 0.6667, 0.1667, 0.1681], ["Si", 0.8333, 0.5, 0.1681], ["Si", 0.0, 0.8333, 0.1681], ["Si", 0.0, 0.3333, 0.1681], ["C", 1.0, 0.5, 0.182], ["C", 0.1667, 0.8333, 0.182], ["C", 0.0, 0.0, 0.182], ["C", 0.1667, 0.3333, 0.182], ["C", 0.3333, 0.6667, 0.182], ["C", 0.3333, 0.1667, 0.182], ["C", 0.5, 0.5, 0.182], ["C", 0.6667, 0.8333, 0.182], ["C", 0.5, 1.0, 0.182], ["C", 0.6667, 0.3333, 0.182], ["C", 0.8333, 0.6667, 0.182], ["C", 0.8333, 0.1667, 0.182], ["Si", 1.0, 0.5, 0.2241], ["Si", 0.1667, 0.8333, 0.2241], ["Si", 0.0, 0.0, 0.2241], ["Si", 0.1667, 0.3333, 0.2241], ["Si", 0.3333, 0.6667, 0.2241], ["Si", 0.3333, 0.1667, 0.2241], ["Si", 0.5, 0.5, 0.2241], ["Si", 0.6667, 0.8333, 0.2241], ["Si", 0.5, 1.0, 0.2241], ["Si", 0.6667, 0.3333, 0.2241], ["Si", 0.8333, 0.6667, 0.2241], ["Si", 0.8333, 0.1667, 0.2241], ["C", 0.1667, 0.6667, 0.2381], ["C", 0.3333, 0.0, 0.2381], ["C", 0.1667, 0.1667, 0.2381], ["C", 0.3333, 0.5, 0.2381], ["C", 0.5, 0.8333, 0.2381], ["C", 0.5, 0.3333, 0.2381], ["C", 0.6667, 0.6667, 0.2381], ["C", 0.8333, 0.0, 0.2381], ["C", 0.6667, 0.1667, 0.2381], ["C", 0.8333, 0.5, 0.2381], ["C", 0.0, 0.8333, 0.2381], ["C", 0.0, 0.3333, 0.2381], ["H", 0.1667, 0.6667, 0.262], ["H", 0.3333, 0.0, 0.262], ["H", 0.1667, 0.1667, 0.262], ["H", 0.3333, 0.5, 0.262], ["H", 0.5, 0.8333, 0.262], ["H", 0.5, 0.3333, 0.262], ["H", 0.6667, 0.6667, 0.262], ["H", 0.8333, 0.0, 0.262], ["H", 0.6667, 0.1667, 0.262], ["H", 0.8333, 0.5, 0.262], ["H", 0.0, 0.8333, 0.262], ["H", 0.0, 0.3333, 0.262], ["O", 0.8142, 0.3906, 0.899], ["O", 0.5117, 0.4916, 0.9632], ["Ho", 0.4066, 0.7665, 0.8718], ["O", 0.9934, 0.0047, 0.647], ["O", 0.7072, 0.7901, 0.7192], ["O", 0.607, 0.8022, 0.8977], ["O", 0.0035, 0.0022, 0.9624], ["O", 0.4759, 0.6529, 0.8381], ["O", 0.6412, 0.2576, 0.7897], ["Ho", 0.3351, 0.5046, 0.6735], ["O", 0.0024, 0.5075, 0.6482], ["O", 0.5079, 0.0079, 0.6464], ["O", 0.8055, 0.1352, 0.7065], ["O", 0.1792, 0.3385, 0.6449], ["Ho", 0.6782, 0.4773, 0.9327], ["Ho", 0.2521, 0.9638, 0.8729], ["Ho", 0.6655, 0.4712, 0.7983], ["O", 0.0127, 0.5208, 0.9633], ["O", 0.4565, 0.1181, 0.8474], ["O", 0.4193, 0.9417, 0.8989], ["O", 0.3451, 0.005, 0.7524], ["O", 0.4431, 0.6868, 0.7528], ["O", 0.0137, 0.9145, 0.7606], ["O", 0.6145, 0.2363, 0.7036], ["O", 0.8144, 0.1496, 0.9646], ["Ho", 0.9474, 0.6665, 0.7437], ["O", 0.6708, 0.3391, 0.6466], ["O", 0.1096, 0.0379, 0.8967], ["Ho", 0.5741, 0.8052, 0.7984], ["O", 0.6936, 0.3295, 0.9626], ["O", 0.1335, 0.4223, 0.6996], ["O", 0.4223, 0.3253, 0.8024], ["O", 0.71, 0.5436, 0.7472], ["O", 0.1673, 0.6844, 0.7548], ["Ho", 0.1609, 0.7014, 0.6743], ["O", 0.5217, 0.4922, 0.9017], ["O", 0.9578, 0.4693, 0.8328], ["O", 0.9336, 0.6833, 0.7964], ["Ho", 0.8471, 0.0116, 0.7441], ["Ho", 0.6866, 0.266, 0.8578], ["Ta", 0.3866, 0.8493, 0.749], ["Ho", 0.1727, 0.011, 0.7207], ["O", 0.2026, 0.7554, 0.8505], ["Ta", 0.9629, 0.8748, 0.8038], ["O", 0.873, 0.848, 0.8435], ["O", 0.9256, 0.2356, 0.7641], ["Ho", 0.7133, 0.2278, 0.7443], ["O", 0.8199, 0.9365, 0.7923], ["O", 0.6527, 0.8205, 0.9616], ["O", 0.3781, 0.8285, 0.7063], ["Ho", 0.9433, 0.0736, 0.8688], ["O", 0.3398, 0.1623, 0.6451], ["O", 0.1553, 0.9805, 0.817], ["O", 0.1708, 0.8456, 0.645], ["O", 0.8389, 0.6637, 0.6466], ["Ho", 0.6051, 0.9643, 0.6799], ["O", 0.6002, 0.9735, 0.7532], ["Ho", 0.4038, 0.1119, 0.8011], ["O", 0.3827, 0.8389, 0.7952], ["Ta", 0.5811, 0.621, 0.7398], ["Ho", 0.2834, 0.7946, 0.9362], ["O", 0.4737, 0.4937, 0.7102], ["O", 0.33, 0.1689, 0.9621], ["O", 0.1419, 0.3334, 0.9614], ["O", 0.4911, 0.9748, 0.9618], ["Ho", 0.145, 0.6611, 0.8073], ["Ho", 0.4692, 0.623, 0.9327], ["O", 0.9057, 0.4491, 0.7295], ["Ho", 0.4792, 0.2996, 0.6769], ["O", 0.976, 0.0076, 0.7082], ["Ho", 0.9254, 0.3345, 0.9369], ["Ho", 0.8581, 0.8219, 0.6753], ["Ho", 0.8246, 0.3361, 0.6772], ["Ho", 0.6676, 0.9872, 0.9321], ["O", 0.8232, 0.6572, 0.9631], ["O", 0.1118, 0.7722, 0.9041], ["O", 0.8402, 0.1766, 0.6482], ["Ho", 0.1715, 0.1776, 0.9375], ["O", 0.2556, 0.2126, 0.6993], ["O", 0.792, 0.1434, 0.8456], ["O", 0.8877, 0.1364, 0.909], ["O", 0.3281, 0.6708, 0.6477], ["O", 0.4939, 0.4842, 0.6472], ["Ho", 0.3127, 0.4224, 0.8228], ["Ho", 0.0403, 0.1883, 0.6784], ["O", 0.6754, 0.8422, 0.6502], ["O", 0.1768, 0.4722, 0.7951], ["Ho", 0.9533, 0.283, 0.8134], ["O", 0.5971, 0.6274, 0.7852], ["O", 0.338, 0.6638, 0.9648], ["Ho", 0.9789, 0.8215, 0.933], ["O", 0.1477, 0.837, 0.9643], ["O", 0.2965, 0.6257, 0.9054], ["Ho", 0.0975, 0.4452, 0.7448], ["O", 0.1051, 0.2511, 0.8404], ["Ho", 0.6614, 0.6506, 0.8698], ["O", 0.8229, 0.6636, 0.9007], ["O", 0.7077, 0.4876, 0.8462], ["O", 0.0374, 0.7822, 0.7032], ["Ho", 0.9562, 0.5963, 0.874]]}, "definitions": "The barrier for holes is the channel's valence edge less the insulator's, and that for electrons is the insulator's conduction edge less the channel's. By our own rule, the glass's valence edge passes over one filled level for every 20 anions, which in oxides usually puts it 0.2 to 0.7 eV under the highest, and with nitrogen can put it further. Its conduction edge passes over up to as many empty levels that are spread over fewer than ten atoms.", "notes_on_the_results": {"caveats": ["Half or more of this design's stacks partly crystallised, so its mean barriers aren't those of a wholly amorphous insulator."]}, "run_times": ["r²SCAN and HSE06 on the channel's crystal in our DFT code (8 atoms): 8 s on 16 vCPUs (Intel Xeon).", "melt, quench and vibrations of the glass with PET-MAD, 6 runs (99 atoms): 1,406 to 3,308 s each on 4 vCPUs (AMD EPYC).", "r²SCAN relaxation of the glass in our DFT code, 6 runs (99 atoms): 141 to 922 s each on 16 vCPUs (Intel Xeon).", "levels of the glass in our DFT code, once with HSE06 and twice with dielectric-dependent PBE0, 6 runs (99 atoms): 280 to 731 s each on 16 vCPUs (Intel Xeon).", "melt and quench of the insulator on the channel with PET-MAD, 10 runs (268 atoms): 1,017 to 1,616 s each on 16 vCPUs (AMD EPYC).", "r²SCAN relaxation of the stack in our DFT code, 10 runs (364 atoms): 247 to 545 s each on 16 vCPUs (Intel Xeon)."]}